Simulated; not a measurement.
{"formula": "PaNCl", "space_group": "Pmmn", "property": "refractive index and optical absorption", "method": {"name": "r²SCAN+rVV10 by independent particles, moved to HSE06's gap, without excitons, local fields, phonons or spin–orbit coupling", "program": "dft", "known_error": "We have no test on magnets, and in our tests on 54 other crystals with direct gaps over 1.2 eV, it missed the refractive index measured below the gap by 3% on average."}, "notes": ["Spin–orbit coupling, which is left out, splits a partly filled f shell, and may change the gap and this spectrum markedly.", "The onsets share the error of HSE06's gap. We have no test on such magnets, and in our tests on four magnetic dioxides of actinides HSE06 missed the measured gap by 0.3 eV on average.", "Coordinates of k are in the reciprocal axes of the conventional cell.", "The remaining notes are on the crystal's structure and ground state.", "Few compounds of Pa have been made, so a missing competing phase is likelier than usual.", "A partly filled 5f shell has several states in r²SCAN, and a calculation can end in one that is up to 0.1 eV per atom above the lowest, with another gap and another ranking of the magnetic orders.", "r²SCAN puts the filled 5f levels of protactinium too high and the empty ones too low, so the real gap may be much wider than r²SCAN's, as it was by 1.5 to 2 eV in our tests of three dioxides.", "The ground state's two gaps alone don't show whether spin–orbit coupling has inverted the bands.", "r²SCAN+rVV10 can choose the wrong magnetic order, or give one to a crystal that really has none."], "caution": "The crystal's structure or ground state is in some doubt; see the notes after the results.", "structure": {"origin_choice": 2, "cell": {"a": 3.973, "b": 4.005, "c": 8.515}, "sites": [["Pa", "2a", 0.25, 0.25, 0.1339], ["N", "2b", 0.25, 0.75, 0.0105], ["Cl", "2b", 0.25, 0.75, 0.633]], "relaxed_in": "r²SCAN+rVV10", "starting_structure": "a calculated one, made by putting other elements into a structure from the Materials Project or the Crystallography Open Database and relaxing it with the learned potential PET-OMat"}, "values": {"refractive_index_at_long_wavelengths": 2.75, "electronic_permittivity": 7.56, "refractive_index_at_589_nm": 2.4, "refractive_index_at_589_nm_by_polarisation": {"along a": 3.23, "along b": 1.75, "along c": 2.43}, "birefringence_at_long_wavelengths": 0.771, "birefringence_at_589_nm": 1.48, "abbe_number": null, "onset_of_direct_absorption_at_1_per_μm_eV": 1.61, "onset_above_band_gap_eV": 0.26, "onset_of_direct_absorption_at_10_per_μm_eV": 1.61, "direct_absorption_at_589_nm_per_μm": 32, "efficiency_of_an_ideal_solar_cell_0.5_μm_thick_by_direct_absorption_percent": 24.1}, "ground_state": {"method": "r²SCAN+rVV10", "program": "dft", "energy_above_hull_meV_per_atom": 146, "magnetic_order": "ferromagnetic", "kind_of_order_is_decided_in_this_method": false}, "notes_on_the_results": {"notes": ["Every transition is moved up by 1.33 eV, which makes the least direct gap 1.61 eV, as in HSE06. The band gap in HSE06 is 1.35 eV, and without phonons nothing is absorbed between the two.", "The transition across r²SCAN+rVV10's least direct gap, at a point near k = (0.38, 0.4, 0), is weak: its Kane energy 2|p|²/m is 0.10 eV, as a mean over polarisations (0.03 along a, 0.27 along b and 0.00 along c). No transition at that point up to 3.0 eV higher has a mean Kane energy of 1 eV. But absorption is strong just above that gap, so the transition across the least direct gap doesn't describe the edge.", "The polarisations' onsets lie close together: their spread, from where one reaches 1 per μm to where all do, is 0.04 eV.", "Up to 9 eV, the mean ε₂, smoothed by 0.1 eV, has peaks of 13 at 1.8 eV and 4.7 at 6.7 eV.", "Light of 589 nm lies above the direct gap, so the index there is the real part of a complex one, which we haven't tested and which can change fast with the wavelength. The mean index doesn't rise from 656 nm to 486, where it is 3.35 and 1.92, so it has no Abbe number.", "Sunlight (AM1.5G) offers 34.8 mA/cm² above the band gap of 1.35 eV, of which a film 500 nm thick on a mirror, with no reflection at its front, absorbs 25.1 by direct transitions. With only the radiative loss of a perfect absorber with that gap, a film's efficiency would be 24.1%. That is as uncertain as the absorption near the edge.", "The shift exceeds the gap that it corrects, so the strength of the absorption near the edge is uncertain. Where that absorption is strong, the index is uncertain too, even at long wavelengths. In a magnet one shift for all transitions is crude, and those within an ion's own shell, which colour many such crystals, are missing. Local fields would lower the index and the absorption most for light polarised perpendicular to its layers. In our tests on four layered semiconductors, that index less the one within the layers was 0.2 to 0.6 too high, so a large birefringence may be half the real one, and a small one many times too small or of the wrong sign. With Pa, spin–orbit coupling could lower the edge by anything from almost nothing to about 1.2 eV, and no value from this spectrum is corrected for that. If p, d or f levels of Pa form a band edge, spin–orbit coupling mixes them, which can brighten a weak or forbidden transition, though not one that parity forbids. r²SCAN+rVV10 misplaces the f levels of Pa, so the transitions from or to them are unreliable.", "The remaining notes are on the crystal's structure and ground state.", "The crystal lies 146 meV per atom above another structure of this formula, one from OQMD in space group R-3m.", "The ground state's moments on protactinium are the spins alone, without the orbital moments that spin–orbit coupling brings. The real moments on protactinium, and their order, may be quite different, or they may vanish.", "The magnetic order is undecided, since the lowest states are too close to rank with confidence."]}, "run_times": {"this_property": ["HSE06 single point with band energies, 2 runs (6 atoms, 64 k-points, bands at 6 k-points, spin-polarised): 60 s to 1.9 min each on 16 vCPUs (Intel Xeon).", "PBEsol+U single point, 3 runs (6 atoms, 18 k-points, spin-polarised): 4 to 14 s each on 4 vCPUs (AMD EPYC), summing to 24 s.", "PBEsol+U search for the lowest filling of the orbitals (6 atoms, 18 k-points, spin-polarised, light settings): 15 s on 4 vCPUs (AMD EPYC).", "r²SCAN+rVV10 single point with independent-particle optics, 2 runs (6 atoms, 320 k-points, spin-polarised): 38 s (1 k-point for the optics, 33 empty bands) and 4.0 min (50 empty bands, k·p interpolation between the k-points) on 4 vCPUs (AMD EPYC).", "Together these used 67 vCPU-minutes."]}}